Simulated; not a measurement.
{"formula": "Ac2ZnMnO6", "space_group": "C2/m", "property": "Bader charges", "method": {"name": "r²SCAN+U (U = 1.7 eV on Mn), with Bader's analysis of the density", "program": "our DFT code", "known_error": "In our tests on over 100 crystals, our DFT code's and VASP's mean charges of an element differed by 0.01 e in the median, and by about 0.3 e at most, in perchlorates, where our DFT code's match a calculation with all the electrons."}, "notes": ["A Bader charge is not an oxidation state: in a salt it's usually smaller, and in an alloy it also counts how the atoms share the space.", "Our own script averages the atoms' charges, and gives any maximum of the density on a bond between two like atoms of a non-metal or metalloid to those atoms.", "The values leave out spin–orbit coupling.", "The remaining notes are on the crystal's structure and ground state.", "In our tests on oxides, the gap in r²SCAN with a U missed measured ones by 0.5 eV on average, and was about as often too wide as too narrow.", "r²SCAN+U can choose the wrong magnetic order, or give one to a crystal that really has none."], "values": {"mean_charges_e": {"Zn": 1.39, "Mn": 1.97, "Ac": 2.29, "O": -1.32}, "mean_basin_volumes_Å3": {"Zn": 7.9, "Mn": 6.5, "Ac": 19.7, "O": 11.6}}, "structure": {"cell": {"a": 9.667, "b": 5.575, "c": 5.617, "beta": 125.43}, "sites": [["Zn", "2a", 0, 0, 0], ["Mn", "2d", 0, 0.5, 0.5], ["Ac", "4i", 0.2499, 0, 0.7489], ["O", "4i", 0.2597, 0, 0.2183], ["O", "8j", 0.0215, 0.2592, 0.2821]], "relaxed_in": "r²SCAN+U (U = 1.7 eV on Mn)", "starting_structure": "a calculated one from the Alexandria database"}, "ground_state": {"method": "r²SCAN+U", "program": "our DFT code", "energy_above_hull_meV_per_atom": 0, "magnetic_order": "antiferromagnetic"}, "run_times": {"this_property": ["Our DFT code, r²SCAN+U single point with Bader charges (20 atoms, 192 k-points, spin-polarised): 34 s on 16 vCPUs (AMD EPYC)."]}}